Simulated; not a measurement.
{"formula": "LiN3O4·2H2O", "space_group": "C2/c", "property": "relaxed structure and formation energy", "method": {"name": "r²SCAN+rVV10", "program": "dft", "known_error": "On molecular and organic crystals with hydrogen in our tests, none with a Hubbard U, it put 14 formation energies 0.1 eV per atom below their measured enthalpies, and made volumes 5% too small, on average. Its competing phases and elements may have used any of our builds. Put on one zero, their energies agreed within 0.13 meV per atom in nine of ten, but about one magnetic run in fifty ended in another state."}, "notes": ["The hull is built from a list of measured and predicted phases of these elements, in the same method. Most of those were relaxed by a learned potential and then loosely by DFT, which in a few left the potential's cell as it was.", "The formation energy leaves out zero-point energy, which matters with so much hydrogen.", "A label such as N1 counts that element's sites, in the structure's order.", "The formation energy is relative to bcc Li, N₂ molecules, H₂ molecules and O₂ molecules.", "Our list of phases has no other structure of this formula, so none was compared.", "The gap in r²SCAN+rVV10 is typically 20 to 30% too narrow, by our tests."], "values": {"formation_energy_eV_per_atom": -0.732, "energy_above_hull_meV_per_atom": 154, "cohesive_energy_eV_per_atom": 3.76, "band_gap_eV": 3.63, "gap_is_direct": false, "least_direct_gap_eV": 3.64, "density_g_per_cm3": 1.92, "volume_Å3_per_atom": 9.21, "magnetic_order": "none", "dimensions_of_bonding": 1, "is_polar": false, "nearest_neighbours_Å": {"H–O": 0.97, "N–O": 1.22, "N–N": 1.37, "Li–O": 1.98}, "neighbours": {"Li": "6 O (2 at 1.98, 2 at 2.06 and 2 at 2.31 Å) [LiO₆ octahedron, uneven bonds, angles 79 to 103°]", "N1": "2 N at 1.37 Å (118° apart)", "N2": "2 O at 1.22 and 1.25 Å and 1 N at 1.37 Å", "H1": "1 O at 0.97 Å, facing 1 O at 2.01 Å (O–H···O 160°)", "H2": "1 O at 0.97 Å, facing 1 O at 1.83 Å (O–H···O 173°)", "O1": "2 H at 0.97 Å (104° apart) and 2 Li at 1.98 and 2.31 Å (Li–O–Li 96°)", "O2": "1 N at 1.22 Å and 1 Li at 2.06 Å", "O3": "1 N at 1.25 Å"}, "shortest_distances_of_other_pairs_Å": {"Li–Li": 3.2}, "lowest_mixture_of_other_formulas": [{"formula": "(H3O)NO3·2H2O", "space_group": "P2_12_12_1", "share_of_atoms": 0.4, "formation_energy_eV_per_atom": -0.889, "structure_is_from": "the Materials Project"}, {"formula": "LiNO3", "space_group": "R-3c", "share_of_atoms": 0.357, "formation_energy_eV_per_atom": -1.086, "structure_is_from": "the Materials Project"}, {"formula": "H2O", "space_group": "R-3", "share_of_atoms": 0.129, "formation_energy_eV_per_atom": -1.067, "structure_is_from": "the Materials Project"}, {"formula": "N2", "space_group": "P4_2/mnm", "share_of_atoms": 0.114, "formation_energy_eV_per_atom": -0.047, "structure_is_from": "the Materials Project"}], "energy_above_that_mixture_meV_per_atom": 154}, "structure": {"cell": {"a": 12.435, "b": 7.613, "c": 6.027, "beta": 115.38}, "sites": [["Li", "4e", 0, 0.0711, 0.25], ["N", "4e", 0, 0.5329, 0.25], ["N", "8f", 0.0975, 0.44, 0.2683], ["H", "8f", 0.1163, 0.2119, 0.7306], ["H", "8f", 0.1815, 0.0505, 0.695], ["O", "8f", 0.1031, 0.0916, 0.6717], ["O", "8f", 0.106, 0.2808, 0.2553], ["O", "8f", 0.1805, 0.4578, 0.7941]], "relaxed_in": "r²SCAN+rVV10", "before_relaxation": {"source": "a measured one from the Crystallography Open Database", "space_group": "C2/c", "cell": {"a": 12.574, "b": 7.679, "c": 6.321, "beta": 114.35}, "sites": [["Li", "4e", 0, 0.0697, 0.25], ["N", "4e", 0, 0.5305, 0.25], ["N", "8f", 0.0954, 0.4373, 0.2629], ["H", "8f", 0.1093, 0.186, 0.73], ["H", "8f", 0.175, 0.057, 0.703], ["O", "8f", 0.1027, 0.0906, 0.6806], ["O", "8f", 0.1036, 0.2781, 0.256], ["O", "8f", 0.1764, 0.464, 0.7782]]}}, "measured": ["Measured at 200 K: a = 12.574 Å, b = 7.679 Å, c = 6.321 Å and β = 114.35° (Acta Crystallographica C, 2008; COD 2016416). The relaxed volume is 7.3% smaller. In the measured cell, the relaxed fractional coordinates put every atom but H within 0.11 Å of its measured place, and every H within 0.22 Å. A measured place of H is often rough, above all where it was found with X-rays, which hardly see H and put it too near the atom that it is bonded to."], "notes_on_the_results": {"notes": ["DFT reaches this structure both by itself and after a learned potential has taken the relaxation's first steps. No distortion of lower symmetry was looked for, except any that an order of spins or orbitals brings, so the crystal may be unstable against one.", "Its volume ends 7% smaller than in the measured structure from which it began. The calculation leaves out thermal and zero-point expansion.", "Through its 6 O, Li shares edges with 2 Li. That count leaves out N.", "The strongest bonds, judged by their lengths, form chains, and the shortest contact between those is H–O at 1.83 Å. Between atoms other than H it is O–O at 2.80 Å.", "No moments survive from a start with parallel spins.", "The band gap is indirect, from a point near k = (0.31, 0, −0.12) to the zone-boundary point k = (1, 0, 0). The least direct gap lies at a point near k = (0.4, 0, −0.17). Here k is in the reciprocal axes of the conventional cell."]}, "run_times": {"relaxation_and_ground_state": ["r²SCAN+rVV10 single point (28 atoms, 32 k-points, spin-polarised): 47 s on 4 vCPUs (AMD EPYC 7571).", "r²SCAN+rVV10 single point (28 atoms, 32 k-points, spin-polarised): 7 s on 16 vCPUs (Intel Xeon Platinum 8488C).", "r²SCAN+rVV10 relaxation, 3 runs (28 atoms): from 15 s (24 k-points, 9 steps) to 36 s (32 k-points, 15 steps) on 4 vCPUs, summing to 77 s.", "r²SCAN+rVV10 relaxation (28 atoms, 150 k-points, 2 steps): 6 s on 16 vCPUs (AMD EPYC).", "r²SCAN+rVV10 single point with band energies, 2 runs (28 atoms, 32 k-points): 17 s (bands at 36 k-points) and 21 s (bands at 88 k-points) on 4 vCPUs (Intel Xeon 6975P-C).", "Together these used 14 vCPU-minutes."]}}